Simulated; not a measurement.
{"formula": "Rb2MoCl2F4", "space_group": "C2/m", "property": "magnetic ordering temperature, exchange couplings and magnons", "method": {"name": "r²SCAN+U (U = 2.7 eV on Mo) fit to collinear orders' energies, with a classical Monte Carlo", "program": "The DFT code and UppASD 6.0.2", "known_error": "On oxides and fluorides with a U it was mostly too low, and came within a quarter of the measured ordering temperature for 7 of 9 in our first test but only 1 of 11 in a second, where it gave 0.1 to 2 times the measured one, and it was far too high for a ferromagnetic iodide."}, "notes": ["These values belong to the calculated collinear order, which may well not be the real one, and another order would have others.", "The couplings are from the energies of collinear orders, with the relaxed crystal held. 18 runs were made, in cells of up to 36 atoms. The k-meshes have 12 to 36 points.", "The magnons are from linear spin-wave theory without anisotropy.", "The Curie–Weiss temperature is much rougher than an ordering temperature, and can have the wrong sign where couplings compete.", "A coupling's neighbours are the number of such pairs that an atom of its first site has, on average.", "With the same couplings, quantum spins S would have mean-field and Curie–Weiss temperatures (S + 1)/S times as large as these classical ones.", "With a U the couplings and magnons may still be too strong. Classical spins order too low, which can hide that in the temperature.", "The remaining notes are on the crystal's structure and ground state.", "The gap in r²SCAN+U may be too narrow, but a U on Mo or W can also open a gap in a crystal that is really a metal.", "r²SCAN+U can choose the wrong magnetic order, or give one to a crystal that really has none."], "caution": "The crystal's structure or ground state is in some doubt; see the notes after the results.", "structure": {"cell": {"a": 12.188, "b": 6.234, "c": 5.16, "beta": 93.24}, "sites": [["Rb", "4i", 0.3597, 0, 0.3432], ["Mo", "2a", 0, 0, 0], ["Cl", "4i", 0.1828, 0, 0.8226], ["F", "8j", 0.0487, 0.2255, 0.2389]], "relaxed_in": "r²SCAN+U (U = 2.7 eV on Mo)", "starting_structure": "a calculated one, made by putting other elements into a structure from the Materials Project or the Crystallography Open Database and relaxing it with the learned potential PET-OMat"}, "values": {"neel_temperature_K": 1.5, "mean_field_temperature_K": 2.1, "curie_weiss_temperature_K": -0.9, "model_keeps_the_order": true, "magnon_bandwidth_meV": 0.76, "fastest_magnon_speed_km_per_s": 0.36, "slowest_magnon_speed_km_per_s": 0.15, "mean_spins_with_what_they_induce_μB": {"Mo": 2.0}, "chief_couplings": [{"pair": "Mo–Mo", "distance_Å": 5.16, "neighbours": 2, "spins": "parallel", "J_meV": 0.09}, {"pair": "Mo–Mo", "distance_Å": 6.23, "neighbours": 2, "spins": "parallel", "J_meV": -0.02}, {"pair": "Mo–Mo", "distance_Å": 6.85, "neighbours": 4, "spins": "opposed", "J_meV": -0.1}, {"pair": "Mo–Mo", "distance_Å": 8.09, "neighbours": 4, "spins": "parallel", "J_meV": 0.0}, {"pair": "Mo–Mo", "distance_Å": 8.36, "neighbours": 4, "spins": "opposed", "J_meV": 0.0}, {"pair": "Mo–Mo", "distance_Å": 8.78, "neighbours": 4, "spins": "opposed", "J_meV": 0.0}]}, "ground_state": {"method": "r²SCAN+U", "program": "dft", "energy_above_hull_meV_per_atom": 0, "magnetic_order": "antiferromagnetic", "kind_of_order_is_decided_in_this_method": false}, "notes_on_the_results": {"notes": ["They are fitted to E = −Σ J e·e over pairs of unit vectors, so a positive J favours parallel spins. There are 6 couplings, out to 8.8 Å, which take in those of longer bonds. The fit misses the energies by 0.00 meV per spin, where those energies span 0.57 meV per spin.", "All of one atom's couplings add up to: Mo +0.54 meV. In such a sum each counts as positive where it favours this order. In the model, parallel spins lie 0.39 meV per spin above this order, with the structure held.", "In the model this order is stable against every small turn, so no spiral, canting or other order lies lower.", "The remaining notes are on the crystal's structure and ground state.", "The magnetic order is undecided, since the lowest states are too close to rank with confidence.", "The gap depends on the order: in r²SCAN+U and on the same k-points, another state, with a net moment of 2.0 μB per formula unit, has a gap that is 0.12 eV narrower."]}, "run_times": {"this_property": ["r²SCAN+U single point, 6 runs (18 atoms, 24 k-points, spin-polarised): 24 to 35 s each on 4 vCPUs (Intel Xeon), summing to 2.9 min.", "r²SCAN+U single point, 12 runs (spin-polarised): from 7 s (18 atoms, 24 k-points) to 33 s (36 atoms, 12 k-points) on 16 vCPUs, summing to 3.5 min.", "UppASD, classical Heisenberg Monte Carlo temperature scan with the model's ground state and spin waves (2 spins and 20 couplings per cell, supercells of some thousands of spins): 14 s on 16 vCPUs (Intel Xeon).", "Together these used 72 vCPU-minutes."]}}